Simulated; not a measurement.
{"formula": "Ta5NbMn4", "space_group": "P4/mmm", "property": "plasma frequency and Fermi velocity", "method": {"name": "r²SCAN", "program": "The DFT code and BoltzTraP2 26.3.1", "known_error": "In our tests on 28 metals, its plasma frequencies missed the measured ones by 13% in the median and were mostly too high, most of all in the magnets Fe and FeSn, at 1.7 and 2.6 times the measured."}, "notes": ["BoltzTraP2 interpolated the bands from 2189 irreducible k-points. The sums over the Fermi surface are at 300 K, without spin–orbit coupling. The plasma frequency is Drude's, unscreened. All electrons are taken to have one mean free path λ, which isn't calculated. Correlations that make electrons heavier are left out."], "structure": {"cell": {"a": 3.07, "c": 15.849}, "sites": [["Ta", "1a", 0, 0, 0], ["Ta", "2g", 0, 0, 0.1909], ["Ta", "2g", 0, 0, 0.3821], ["Nb", "1d", 0.5, 0.5, 0.5], ["Mn", "2h", 0.5, 0.5, 0.0959], ["Mn", "2h", 0.5, 0.5, 0.2877]], "relaxed_in": "r²SCAN", "starting_structure": "a calculated one from the Alexandria database"}, "values": {"plasma_frequency_eV": 4.24, "rms_fermi_velocity_1e5_m_per_s": 5.03, "resistivity_times_mean_free_path_1e-16_ohm_m2": 14.4, "lowest_plasma_frequency_eV": 3.05, "highest_plasma_frequency_eV": 4.72, "resistivity_times_mean_free_path_along_best_axis_1e-16_ohm_m2": 11.9, "resistivity_times_mean_free_path_along_worst_axis_1e-16_ohm_m2": 25.3}, "ground_state": {"method": "r²SCAN", "program": "dft", "energy_above_hull_meV_per_atom": 35, "magnetic_order": "none"}, "notes_on_the_results": {"notes": ["The plasma frequency is 4.72 eV in the ab plane and 3.05 along c, with a root mean square of 4.24. On their own k-mesh, these sums have 0.41 states per eV and atom at the Fermi level.", "The resistivity times λ is 11.9 × 10⁻¹⁶ Ω m² in the ab plane and 25.3 along c, with a harmonic mean of 14.4."]}, "run_times": {"this_property": ["r²SCAN single point with band energies (10 atoms, 324 k-points, bands at 63 k-points): 28 s on 4 vCPUs (Intel Xeon).", "r²SCAN single point with band energies, 9 runs (10 atoms, 324 k-points): from 10 s (bands at 144 k-points) to 23 s (bands at 1,095 k-points) on 16 vCPUs (AMD EPYC), summing to 2.5 min.", "BoltzTraP2, band interpolation and Boltzmann transport, 5 runs (10 atoms): from 5 s (7 bands, 63 irreducible k-points) to 49 s (8 bands, 2,189 irreducible k-points) on 4 vCPUs (AMD EPYC), summing to 81 s.", "Together these used 47 vCPU-minutes."]}}